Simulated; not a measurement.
{"material": "amorphous As₁₈Se₄₃S₃₉", "family": "selector and phase-change alloys", "design": {"base": "Se", "second": "As", "second_percent": 18, "third": "S", "third_percent": 39, "fourth": null, "fourth_percent": 0}, "nominal_atomic_percent": {"As": 18.0, "S": 39.0, "Se": 43.0}, "method": "One cell of this glass, which learned potentials quenched from the melt and DFT then relaxed. One cell's values scatter about the glass's. The melts were cooled under a load, which was chosen to bring six trial glasses near their measured densities. So fast a quench leaves more disorder than a real glass has, and the composition may really crystallise or unmix. VASP then calculated the cells in r²SCAN+rVV10 at one k-point, without spin. A cell counts as relaxed if no force is over 0.15 eV/Å. A learned potential proposes how the ions follow a strain or a field, and directions in which it slides are pinned. That can leave one cell's modulus a fifth too high. The moduli are Voigt's averages, an upper bound. Neighbours are counted within 0.4 Å of the sum of their covalent radii but not across four-membered rings, and their means are over the atoms. The mean bond length averages each kind of bond's median. The formation energy is from the elements' crystals and molecules, whose runs had their own cutoff and k-meshes, with no correction. The electrons' responses are plain r²SCAN's. The spectrum is of independent electrons on a finer mesh, with the empty bands raised by HSE06's shift. Tauc's line is fitted where α is 100,000 to 400,000 per cm. The index is at 1550 nm, from that spectrum alone. The index leaves out the defects' absorption, below the Tauc gap or under 0.25 eV in r²SCAN. A nearly gapless cell's index can be a fifth from the others'.", "check_against_measurements": {"summary": "Against measurements on chalcogenide films and glasses, this method's mean error, and its root-mean-square error in a change, were: density 3% low and 4% (32 cases, and 1 with no value); Young's modulus 14% low and 20% (32 cases); index 7% high and 11% (18 cases); dielectric constant κ 4% high and 24% (8 cases, and 2 with no value); Tauc gap 22% low and 29% (27 cases). Over amorphous materials of all sorts, they were 1% high and 2% for 50 bond lengths, and 1% high and 13% for 53 coordination numbers. Between like materials the Tauc gap did no better than predicting no change. There were too few cases to judge dielectric constant κ. No formation energy or thermal conductivity was compared.", "properties": {"density": {"bar": "met", "least_change_taken_as_resolved": "10%"}, "Young's modulus": {"bar": "missed, with an error in a change of 20%, against a bar of 13% and 44% for predicting no change", "least_change_taken_as_resolved": "22%"}, "refractive index": {"bar": "missed, with an error in a change of 11%, against a bar of 3.5% and 22% for predicting no change", "least_change_taken_as_resolved": "13%"}, "mean bond length": {"bar": "missed, with an error in a change of 2.7% among films, against a bar of 2% and 22% for predicting no change", "least_change_taken_as_resolved": "4%"}, "mean coordination number": {"bar": "missed, with an error in a change of 13% (15% among films), against a bar of 10% and 69% for predicting no change", "least_change_taken_as_resolved": "17%"}}, "failed": {"Tauc gap, between like materials": "an error in a change of 29%, against a bar of 9% and 24% for predicting no change"}}, "atoms_in_the_cell": {"As": 18, "S": 39, "Se": 43}, "density_g_per_cm3": 3.468, "youngs_modulus_gpa": 14.487, "mean_coordination": 2.18, "mean_bond_length_angstrom": 2.288, "formation_energy_ev_per_atom": 0.05, "static_dielectric_constant": 11.101, "refractive_index": 2.531, "tauc_gap_ev": 1.654, "bulk_modulus_gpa": 9.928, "shear_modulus_gpa": 5.763, "electronic_dielectric_constant": 7.492, "hse06_gap_between_levels_at_gamma_ev": 0.629, "failures": [], "structure_from_the_learned_potential": {"cubic_cell_side_angstrom": 14.221, "positions_angstrom": {"As": [[6.674, 7.799, 9.022], [3.108, 7.122, 8.924], [10.415, 0.091, 13.39], [1.128, 4.63, 0.498], [12.128, 3.518, 3.442], [0.791, 12.488, 5.286], [8.297, 10.312, 4.67], [1.631, 2.474, 11.573], [4.062, 10.867, 9.552], [7.373, 8.215, 12.648], [2.71, 13.594, 7.819], [7.176, 13.26, 5.45], [1.148, 2.37, 4.25], [11.332, 8.603, 8.301], [12.959, 0.245, 10.327], [3.272, 7.883, 12.241], [12.867, 11.423, 11.039], [0.633, 0.848, 1.257]], "S": [[8.875, 9.744, 6.822], [2.221, 0.442, 12.504], [7.13, 1.166, 0.213], [4.264, 2.309, 9.23], [3.443, 2.616, 7.321], [5.111, 7.187, 11.238], [10.165, 0.745, 2.444], [0.611, 11.44, 12.205], [6.624, 14.071, 3.413], [5.515, 4.253, 1.971], [0.118, 1.875, 9.797], [5.262, 10.688, 11.514], [3.841, 10.053, 12.814], [6.863, 11.871, 13.876], [12.349, 13.347, 0.127], [6.775, 4.957, 6.417], [0.376, 7.583, 1.762], [8.797, 5.43, 14.161], [12.556, 10.501, 1.855], [8.134, 7.862, 7.119], [6.243, 11.277, 4.888], [4.822, 12.795, 8.727], [5.44, 6.446, 6.041], [0.056, 6.613, 14.212], [5.544, 3.09, 3.582], [11.15, 3.542, 8.63], [3.078, 5.027, 13.625], [2.006, 8.398, 10.396], [2.556, 11.738, 6.57], [10.472, 1.768, 0.733], [8.089, 4.713, 4.876], [13.081, 8.078, 9.61], [11.353, 2.778, 5.405], [13.757, 11.199, 9.002], [12.315, 7.752, 6.361], [2.614, 5.104, 9.904], [7.204, 5.919, 12.981], [14.148, 4.335, 4.031], [3.707, 5.601, 5.101]], "Se": [[13.737, 0.81, 3.415], [11.582, 12.703, 2.084], [11.819, 0.252, 8.107], [9.449, 12.381, 4.997], [8.466, 8.481, 10.489], [5.664, 9.769, 8.1], [10.098, 5.368, 9.328], [8.745, 11.864, 0.995], [11.279, 5.746, 11.344], [12.49, 3.953, 6.952], [4.69, 4.338, 9.934], [9.529, 0.647, 8.438], [0.368, 0.173, 6.586], [1.853, 9.202, 1.356], [7.459, 1.692, 12.253], [1.848, 12.942, 11.158], [11.571, 9.494, 3.45], [6.382, 0.052, 11.038], [6.478, 6.295, 2.506], [5.356, 7.748, 1.119], [14.135, 3.359, 13.068], [10.945, 5.696, 3.226], [4.038, 0.786, 6.303], [9.861, 6.154, 5.21], [9.797, 10.631, 13.537], [12.394, 9.042, 11.464], [2.467, 7.364, 5.363], [1.237, 7.095, 7.361], [13.269, 9.318, 5.201], [7.519, 1.846, 3.504], [7.985, 12.548, 10.815], [5.071, 0.682, 0.529], [10.265, 4.321, 12.882], [8.54, 12.762, 8.557], [2.4, 2.222, 2.149], [3.734, 2.99, 13.26], [2.609, 12.891, 3.652], [5.093, 12.406, 0.691], [11.775, 10.988, 8.072], [9.472, 8.353, 13.983], [3.811, 8.898, 2.558], [11.424, 1.518, 11.726], [1.641, 12.853, 1.546]]}}, "structure_relaxed_by_dft": {"cubic_cell_side_angstrom": 14.212, "positions_angstrom": {"As": [[6.596, 7.782, 9.05], [3.094, 6.985, 8.852], [10.264, 0.149, 13.394], [0.869, 4.654, 0.283], [11.938, 3.522, 3.729], [1.058, 13.084, 5.004], [8.528, 10.217, 4.71], [1.44, 2.429, 11.44], [3.967, 10.886, 9.497], [7.323, 8.071, 12.721], [2.985, 13.848, 7.85], [7.454, 13.216, 5.466], [1.068, 2.29, 4.236], [11.314, 8.555, 8.287], [12.833, 0.23, 10.518], [3.18, 7.899, 12.173], [12.768, 11.373, 11.051], [1.031, 0.68, 0.789]], "S": [[8.894, 9.735, 6.927], [2.382, 0.383, 12.12], [7.087, 0.878, 0.574], [4.188, 2.319, 9.348], [3.789, 2.808, 7.339], [5.071, 7.162, 11.296], [10.168, 0.566, 2.424], [0.57, 11.466, 12.161], [6.909, 0.006, 3.541], [5.695, 4.275, 1.897], [0.028, 1.841, 9.786], [5.146, 10.631, 11.444], [3.701, 10.075, 12.748], [7.035, 11.494, 13.846], [12.226, 13.324, 0.037], [6.763, 4.942, 6.225], [14.041, 7.679, 0.983], [8.66, 5.331, 0.071], [13.32, 11.089, 2.41], [8.054, 7.875, 7.129], [6.512, 11.288, 4.749], [4.844, 12.878, 8.732], [5.28, 6.294, 6.069], [14.164, 6.526, 13.524], [5.496, 3.133, 3.522], [11.033, 3.562, 8.927], [2.89, 4.96, 13.518], [2.105, 8.479, 10.233], [2.245, 12.068, 6.653], [10.581, 1.742, 0.862], [7.98, 5.068, 4.564], [13.104, 8.041, 9.595], [10.991, 3.006, 5.675], [13.671, 11.2, 9.004], [12.29, 7.7, 6.319], [2.446, 5.115, 10.0], [7.126, 5.771, 13.006], [14.006, 4.171, 4.426], [3.613, 5.414, 5.006]], "Se": [[13.869, 1.012, 2.743], [11.394, 12.754, 1.99], [11.868, 0.164, 8.242], [9.745, 12.29, 4.965], [8.388, 8.43, 10.547], [5.542, 9.725, 8.072], [9.886, 5.367, 9.608], [8.845, 11.501, 1.016], [11.131, 5.809, 11.546], [12.312, 3.999, 7.227], [4.5, 4.293, 10.266], [9.596, 0.612, 8.418], [0.477, 0.945, 6.17], [1.46, 9.213, 0.962], [7.479, 1.627, 12.668], [1.82, 12.835, 10.936], [12.154, 9.586, 3.333], [6.484, 0.054, 11.304], [6.234, 6.481, 2.488], [5.038, 7.759, 0.989], [13.955, 3.025, 13.094], [11.018, 5.786, 3.228], [4.449, 0.96, 6.357], [9.799, 6.384, 5.094], [10.119, 10.3, 13.673], [12.347, 8.95, 11.442], [2.334, 7.143, 5.24], [1.214, 6.911, 7.319], [13.479, 9.216, 5.338], [7.495, 2.111, 3.996], [8.101, 12.56, 10.964], [5.07, 0.133, 0.657], [10.261, 4.309, 13.101], [8.483, 12.789, 8.67], [2.705, 2.274, 1.524], [3.667, 2.89, 13.658], [3.021, 13.698, 3.678], [5.363, 11.92, 0.872], [11.726, 10.938, 8.019], [9.463, 8.072, 14.071], [3.259, 8.685, 2.345], [11.129, 1.543, 11.634], [2.206, 12.871, 1.639]]}}, "run_times": ["melt and quench on a learned NEP in LAMMPS, and an anneal on PET-MAD-S 1.6, 6 runs (100 atoms): 777 to 1,168 s each on 4 vCPUs (AMD EPYC, Intel Xeon).", "r²SCAN+rVV10 relaxation in VASP, 6 runs (100 atoms): 683 to 1,436 s each on 16 vCPUs (AMD EPYC).", "r²SCAN response to a field in VASP, 2 runs (100 atoms): 1,582 to 2,156 s each on 16 vCPUs (AMD EPYC, Intel Xeon).", "r²SCAN+rVV10 force constants in VASP, 2 runs (100 atoms): 381 to 795 s each on 16 vCPUs (AMD EPYC, Intel Xeon).", "r²SCAN+rVV10 elastic constants in VASP, 6 runs (100 atoms): 719 to 1,102 s each on 16 vCPUs (AMD EPYC, Intel Xeon).", "HSE06 levels in VASP, 4 runs (100 atoms): 162 to 1,691 s each on 16 vCPUs (AMD EPYC, Intel Xeon).", "r²SCAN optical spectrum in VASP, 4 runs (100 atoms): 502 to 792 s each on 16 vCPUs (AMD EPYC, Intel Xeon).", "r²SCAN response to a field in VASP, with no result, 2 runs: 100 to 162 s each on 16 vCPUs (AMD EPYC)."]}